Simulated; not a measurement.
{"formula": "Ba3NiSb2O9", "space_group": "P-3m1", "property": "magnetic ground state among collinear orders", "method": {"name": "r²SCAN+U (U = 2.4 eV on Ni)", "program": "dft", "known_error": "On oxides and halides with a U in our tests, it told rightly whether a magnet has a net moment or is an antiferromagnet in 158 of 184, missed measured ordered moments by 0.3 μB on average, and gave an order to 10 of 11 that really have none. Its competing phases and elements may have used any of our builds. Put on one zero, their energies agreed within 0.13 meV per atom in nine of ten, but about one magnetic run in fifty ended in another state."}, "notes": ["The moments are spins alone, and a site's is that within a sphere whose radius is about 0.4 of its atom's shortest bond.", "The values with spin–orbit coupling rest on a further run, with no atom moved and the spins started along c. All the others leave it out.", "In our tests on oxides of divalent Mn or Ni, the gap in r²SCAN with a U was mostly too narrow, by up to 1.8 eV."], "caution": "Some of these results are doubtful; see the notes after them.", "values": {"magnetic_order": "antiferromagnetic", "kind_of_order_is_decided_in_this_method": true, "net_moment_μB_per_formula_unit": 0.0, "site_moments_μB": {"Ni": [1.73, -1.73]}, "with_spin_orbit": {"sizes_of_spin_moments_μB": {"Ni": 1.73}}, "without_it_on_the_same_k_points": {"sizes_of_spin_moments_μB": {"Ni": 1.73}}, "list_of_orders": [{"order": "the ground state's order (spins opposed in 2/3 of the Ni–Ni pairs at 5.76 Å and all at 7.09 Å)", "energy_meV_per_magnetic_atom": -12.3}, {"order": "spins opposed in 2/3 of the Ni–Ni pairs at 5.76 Å and none at 7.09 Å", "energy_meV_per_magnetic_atom": -12.2}, {"order": "spins opposed in none of the Ni–Ni pairs at 5.76 Å and all at 7.09 Å", "energy_meV_per_magnetic_atom": -1.1}, {"order": "parallel spins", "energy_meV_per_magnetic_atom": 0}]}, "structure": {"cell": {"a": 5.762, "c": 7.093}, "sites": [["Ba", "1a", 0, 0, 0], ["Ba", "2d", "1/3", "2/3", 0.345], ["Ni", "1b", 0, 0, 0.5], ["Sb", "2d", "1/3", "2/3", 0.8274], ["O", "3e", 0.5, 0, 0], ["O", "6i", 0.1703, 0.8297, 0.6766]], "relaxed_in": "r²SCAN+U (U = 2.4 eV on Ni)", "starting_structure": "a calculated one from the Alexandria database"}, "ground_state": {"method": "r²SCAN+U", "program": "dft", "energy_above_hull_meV_per_atom": 0}, "notes_on_the_results": {"notes": ["By their coarse meshes of k-points, the list's energies can be several meV off.", "Spins are opposed in 2/3 of the Ni–Ni pairs at 5.76 Å and in all at 7.09 Å. The spins form alternating (011) layers, 4.1 Å apart.", "This is the lowest state found from five collinear starts. The list's distances and energies, per Ni, are from rougher runs with fewer k-points, on the structure relaxed from parallel spins. With the full k-points, and relaxed only where that promised a gain, this state lies 12.3 meV per Ni below parallel spins. Relaxing this order promised next to no gain, so its structure is the one to which the parallel start relaxed. The list leaves out the state without moments, which lies at +2310.", "By our own fit to the orders' energies, the Ni–Ni pairs at 5.76 Å favour opposed spins, yet this order has 1/3 of them parallel. So a non-collinear order, which this search leaves out, is likely to be lower."]}}